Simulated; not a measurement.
{"formula": "Ca2InGaO5", "space_group": "Cmc2_1", "property": "band gap under pressure", "method": {"name": "r²SCAN, from cells of slightly less and more volume with the shape and atoms relaxed, at 0 K", "program": "dft", "known_error": "In our tests of r²SCAN on nine mostly stiff crystals without moments, the gap's dE/d ln V was on average 1.0 eV from the measured one and its dE/dP 7 meV per GPa, though a soft crystal's error per GPa can be many times that."}, "notes": ["The remaining notes are on the crystal's structure and ground state.", "The gap in r²SCAN is typically 20 to 30% too narrow, by our tests."], "values": {"gap_slope_with_pressure_meV_per_GPa": 28.9, "gap_slope_with_log_volume_eV": -3.53, "least_direct_gap_slope_with_log_volume_eV": -4.35, "hydrostatic_bulk_modulus_GPa": 122}, "structure": {"cell": {"a": 3.217, "b": 13.445, "c": 10.706}, "sites": [["Ca", "4a", 0, 0.1251, 0], ["Ca", "4a", 0, 0.1277, 0.4817], ["In", "4a", 0, 0.2356, 0.7271], ["Ga", "4a", 0, 0.4961, 0.2514], ["O", "4a", 0, 0.067, 0.7052], ["O", "4a", 0, 0.2738, 0.3634], ["O", "4a", 0, 0.284, 0.0894], ["O", "4a", 0, 0.3869, 0.664], ["O", "4a", 0, 0.4917, 0.9232]], "relaxed_in": "r²SCAN", "starting_structure": "a calculated one from the Alexandria database"}, "ground_state": {"method": "r²SCAN", "program": "dft", "energy_above_hull_meV_per_atom": 13, "band_gap_eV": 3.14, "magnetic_order": "none"}, "notes_on_the_results": {"notes": ["With 2% less and more volume (steps of 0.02 in ln V), and the shape and atoms relaxed, the pressure changes by +2.50 and −2.39 GPa, which is a bulk modulus of 122 GPa. Each 1% of volume changes a by 0.25%, b by 0.21% and c by 0.54%.", "The r²SCAN gap changes by +73 meV when squeezed and by −69 meV when stretched, so dE/d ln V is −3.53 eV and dE/dP is 28.9 meV per GPa.", "The least direct gap changes by +88 meV when squeezed and by −86 meV when stretched, so its dE/d ln V is −4.35 eV and its dE/dP is 35.5 meV per GPa."]}, "run_times": {"this_property": ["r²SCAN relaxation in a fixed cell, 8 runs (18 atoms, 180 k-points): from 15 s (1 step) to 32 s (5 steps) on 16 vCPUs (AMD EPYC), summing to 3.1 min.", "r²SCAN single point with band energies, 3 runs (18 atoms, 81 k-points, bands at 30 k-points): 26 to 28 s each on 4 vCPUs (AMD EPYC), summing to 82 s.", "Together these used 55 vCPU-minutes."]}}